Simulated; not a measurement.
{"molecule": "InH3(CO)", "what": "The cross section and rate for the ionisation of carbonyltrihydridoindium by electrons, with its polarisability, in the gas", "formula": "CH3InO", "ligands": {"CO": "carbonyl"}, "about": "Each species is calculated as one molecule in vacuum, in its lowest form found. Molecules are chosen to fill series, and some have never been made.", "series": ["The ions of MH3(CO), in the gas", "The ions of In(CO)X3, in the gas", "The ions of InH3L (L neutral), in the gas"], "method": {"structure": "The lowest form found of the neutral, a singlet, from starts that the learned potential OrbMol-v2 proposed. It was relaxed in ωB97X-D3(BJ), in PySCF.", "cross_section": "The binary-encounter-Bethe (BEB) model of Kim and Rudd (Phys. Rev. A 50, 3954), a formula with no fitted constant, on the binding and kinetic energies of Hartree–Fock orbitals from PySCF 2.15.1. Those are in def2-TZVP. The level with the largest share (100%) of the orbital that ωB97X-D3(BJ)'s ion lacks is moved to ωB97M-V's vertical ionisation energy, as is any that lies above that, and the others keep Hartree–Fock's energies, which are often too deep. The rates depend strongly on those levels, so they're rougher than the peak. It's the total over all the ions that a collision gives, but leaves out excitation followed by autoionisation. Orbitals of like energies are listed together. Atoms beyond Ne have that basis uncontracted, and SBKJC core potentials, after Huo and Kim (Chem. Phys. Lett. 319, 576). Ionisation from those cores is left out.", "on_G₀W₀'s_levels": "The same sum, on ωB97X-D3(BJ)'s orbitals in that basis, with their binding energies from PySCF's G₀W₀ (density-fitted, by analytic continuation), and with no level moved. Each estimates a band of the photoelectron spectrum, without spin–orbit coupling, though beyond about 20 eV a real band often breaks up into satellites. Levels that DFT puts deeper than 40 eV only keep DFT's energies, and are marked so. A level's make-up is Löwdin's, in the free atoms' orbitals.", "dipole_and_polarisability": "ωB97M-V without its VV10 term, in PySCF, with all electrons in x2c-TZVPPall and diffuse functions. The polarisability is the electronic part alone, from the dipole in small static fields."}, "checks_against_measurements": ["On 13 measured peak cross sections of main-group molecules (etchants, CO2 and halides of Si, Ga, Ge and Sn), BEB on Hartree–Fock's levels is off by a mean of 1.54 Å² (20.6%), and it misses the limits that were set beforehand (20% in values, 50% in their differences, and 85% of those with the right sign). Its mean signed error is -9.8%, and its largest is 3.71 Å². Its differences between related molecules are 38% off, and 10 of the 11 that are clearly not zero have the right sign. On those 13, BEB on G₀W₀'s levels is off by 22.7%, and misses the limits too. On 7 more (alcohols, oxides of nitrogen and C2H2), which are too few to judge, the two are off by 12.5% and 20.6%, or 16.1% and 19.5% with a rough value for SiMe4.", "The rates, and the cross sections away from the peak, aren't checked.", "On 240 measured photoelectron bands up to 20 eV, of 50 small closed-shell molecules with no metal (matched in order), G₀W₀ is off by a mean of 0.24 eV (1.6%) and at most 1.0 eV, which passes the limit of 3% that was set beforehand. On 58 measured first bands of closed shells, many with heavy atoms, G₀W₀ is off by a mean of 0.15 eV (1.3%) and at most 0.5 eV, which passes the limit of 3% that was set beforehand. Radicals' aren't checked.", "On 16 measured polarisabilities (of hydrides, halides, three metallocenes and OsO4), ωB97M-V is off by a mean of 0.31 Å³ (3.6%), which passes the limit of 6% that was set beforehand, as do its trends. It had no case like this one, so this counts as unchecked."], "vertical_ionisation_energy_eV": {"ωB97M-V": 10.33, "PBE0-D3(BJ)": 10.09, "r²SCAN-D4": 9.99, "B2GP-PLYP-D3(BJ)": 10.16, "CCSD(T)": 10.27}, "Hartree–Fock_orbitals_[binding_eV,kinetic_eV,electrons]": [[10.8, 18.1, 4, "moved to the ionisation energy"], [14.2, 24.2, 2], [17.6, 35.4, 2], [18.5, 54.2, 4], [23.0, 72.2, 2], [27.6, 121.3, 10], [42.6, 79.0, 2], [97.0, 89.6, 6], [144.3, 59.7, 2], [310.4, 436.2, 2], [563.5, 794.4, 2]], "BEB_cross_section_Å²": {"12 eV": 0.556, "15 eV": 1.54, "20 eV": 3.11, "30 eV": 5.41, "50 eV": 7.44, "70 eV": 7.93, "100 eV": 7.81, "200 eV": 6.44, "500 eV": 3.98, "1000 eV": 2.48}, "its_peak": {"eV": 77, "Å²": 7.96}, "BEB_rate_coefficient_for_Maxwellian_electrons_m³_per_s": {"kT = 2 eV": {"value": 2.5e-16, "with_the_methods'_highest_and_lowest_ionisation_energies": [2.5e-16, 3.2e-16]}, "kT = 3 eV": {"value": 2e-15, "with_the_methods'_highest_and_lowest_ionisation_energies": [2e-15, 2.3e-15]}, "kT = 5 eV": {"value": 1.2e-14, "with_the_methods'_highest_and_lowest_ionisation_energies": [1.2e-14, 1.3e-14]}, "kT = 10 eV": {"value": 5.7e-14, "with_the_methods'_highest_and_lowest_ionisation_energies": [5.7e-14, 6.1e-14]}}, "on_G₀W₀'s_levels": {"G₀W₀_levels_[binding_eV,kinetic_eV,electrons,make-up]": [[10.4, 18.9, 4, "66% H 1s, 29% In 5p"], [13.5, 30.3, 2, "33% H 1s, 29% In 5s"], [16.2, 32.4, 2, "25% C 2s, 23% C 2p"], [17.9, 55.7, 4, "70% O 2p, 27% C 2p"], [20.7, 72.7, 2, "61% O 2p, 21% O 2s"], [24.2, 119.7, 10, "99% In 4d"], [36.9, 80.2, 2, "57% O 2s"], [84.8, 89.9, 6, "100% In 4p", "DFT's"], [127.9, 60.5, 2, "99% In 4s", "DFT's"], [284.0, 435.4, 2, "99% C 1s", "DFT's"], [526.9, 793.7, 2, "100% O 1s", "DFT's"]], "BEB_cross_section_Å²": {"12 eV": 0.503, "15 eV": 1.51, "20 eV": 3.17, "30 eV": 5.71, "50 eV": 7.91, "70 eV": 8.45, "100 eV": 8.35, "200 eV": 6.92, "500 eV": 4.29, "1000 eV": 2.67}, "its_peak": {"eV": 78, "Å²": 8.48}, "BEB_rate_coefficient_for_Maxwellian_electrons_m³_per_s": {"kT = 2 eV": 2.4e-16, "kT = 3 eV": 1.9e-15, "kT = 5 eV": 1.2e-14, "kT = 10 eV": 5.9e-14}, "agreement": "Its first level, at 10.42 eV, is within 1% of ωB97M-V's vertical ionisation energy without its spin–orbit shift. Its peak is 7% above that on Hartree–Fock's levels, and its rate at kT = 3 eV is 2% below theirs."}, "in_ωB97M-V": {"dipole_moment_D": 1.57, "mean_polarisability_Å³": 8.24}, "atoms_in_ωB97X-D3(BJ)_Å": "In 0.000 0.000 0.000; H 0.068 -0.918 -1.455; H -1.293 1.110 0.251; H 1.071 -0.372 1.296; C 1.608 1.876 -0.958; O 2.293 2.665 -1.363", "run_times": ["ωB97X-D3(BJ) relaxations of a neutral species, with its vibrations, and its single points in four functionals and with spin–orbit coupling, and its ions at that structure, its Hartree–Fock orbitals and its dipole in small fields, in PySCF (6 atoms): 214 s on 4 vCPUs (Intel Xeon).", "ωB97X-D3(BJ) single points of a neutral and its cation, with the neutral's Hartree–Fock orbitals and G0W0 levels, in PySCF (6 atoms): 20 s on 4 vCPUs (Intel Xeon)."]}